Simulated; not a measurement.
{"formula": "SrRuOsO6", "space_group": "P312", "property": "phonon spectrum", "method": {"name": "harmonic phonons by finite displacements in r²SCAN", "program": "The DFT code for the forces and phonopy 4.13 for the dynamical matrices, with our own scripts for the force constants, their interpolation and the sums", "known_error": "In our tests of r²SCAN on magnetic insulators, mostly with a U, the highest optical frequency at Γ, without any longitudinal shift, was typically 1% from the measured one and at worst 35% (17 crystals), and the entropy, which lacks the spins' part, up to 22% too low (4). Those tests had phonopy's usual interpolation, and not this one, which hasn't been tested against measurement. It's least sure for the softest sound waves, which it can make too stiff or too soft, and so for the displacements, above all in layers, chains or molecules."}, "notes": ["The force constants are from frozen waves at 4 distinct wavevectors, on a superlattice that is at least 10 Å across.", "The LO–TO splitting is from Born charges and ε∞ found by perturbation theory with PBEsol+U, on the crystal as relaxed in PBEsol+U, with a U of 2.5 eV on Os and 3.5 eV on Ru, so the longitudinal modes and the highest frequency are less sure than the rest.", "The sums over the modes are given whether or not the crystal survives to each temperature, and leave out anharmonicity, thermal expansion and the spins' part.", "The forces are those of its calculated ferrimagnetic order at 0 K.", "An instability between the calculated wavevectors could be missed, as could a weak one to a uniform strain.", "The Debye temperature is that of a Debye spectrum with the same mean frequency, and can lie far from the usual one, which rests on the sound waves.", "The values leave out spin–orbit coupling.", "The remaining notes are on the crystal's structure and ground state.", "The magnetic orders were compared without spin–orbit coupling, which is strong on Ru and Os, and can change which is lowest.", "r²SCAN can choose the wrong magnetic order, or give one to a crystal that really has none."], "caution": "The crystal's structure or ground state is in some doubt; see the notes after the results.", "structure": {"cell": {"a": 5.25, "c": 5.231}, "sites": [["Sr", "1a", 0, 0, 0], ["Ru", "1d", "1/3", "2/3", 0.5], ["Os", "1f", "2/3", "1/3", 0.5], ["O", "6l", 0.3797, 0.0025, 0.3002]], "relaxed_in": "r²SCAN", "starting_structure": "a calculated one from the Alexandria database"}, "values": {"has_imaginary_modes": false, "highest_frequency_cm-1": 655, "optical_frequencies_at_gamma_cm-1": [124, 124, 125, 162, 217, 217, 241, 295, 295, 318, 318, 339, 479, 489, 489, 511, 511, 528, 559, 559, 576, 576, 620, 655], "frequencies_at_zone_boundary_cm-1": {"L": [42, 69, 110, 112, 123, 133, 169, 202, 215, 245, 258, 276, 284, 317, 342, 467, 503, 525, 528, 542, 547, 563, 566, 580, 604, 618, 636], "M": [57, 81, 95, 109, 120, 132, 167, 211, 218, 249, 252, 277, 296, 304, 337, 470, 505, 506, 518, 538, 542, 556, 579, 591, 620, 622, 641], "A": [59, 59, 83, 109, 109, 167, 176, 200, 200, 250, 296, 296, 324, 324, 326, 494, 498, 498, 514, 514, 561, 561, 562, 562, 619, 629, 648]}, "dispersion_cm-1": {"(ζ, 0, 0)": {"ζ = 0": [0, 0, 0, 124, 125, 129, 162, 217, 218, 241, 295, 302, 318, 323, 339, 479, 489, 504, 511, 528, 557, 559, 575, 576, 607, 620, 655], "ζ = 1/4*": [37, 54, 102, 111, 127, 127, 150, 211, 221, 247, 280, 286, 307, 309, 339, 482, 494, 512, 517, 530, 536, 561, 578, 581, 615, 629, 641], "ζ = 1/2": [57, 81, 95, 109, 120, 132, 167, 211, 218, 249, 252, 277, 296, 304, 337, 470, 505, 506, 518, 538, 542, 556, 579, 591, 620, 622, 641]}, "(ζ, ζ, 0)": {"ζ = 0": [0, 0, 0, 124, 125, 129, 162, 217, 218, 241, 295, 302, 318, 323, 339, 479, 489, 504, 511, 528, 557, 559, 575, 576, 607, 620, 655], "ζ = 1/3*": [78, 89, 99, 106, 109, 133, 172, 200, 205, 267, 269, 278, 290, 294, 334, 452, 503, 513, 526, 527, 544, 570, 585, 592, 616, 622, 634], "ζ = 1/2": [57, 81, 95, 109, 120, 132, 167, 211, 218, 249, 252, 277, 296, 304, 337, 470, 505, 506, 518, 538, 542, 556, 579, 591, 620, 622, 641]}, "(0, 0, ζ)": {"ζ = 0": [0, 0, 0, 124, 124, 158, 170, 217, 217, 245, 295, 295, 318, 318, 339, 488, 489, 489, 511, 511, 559, 559, 576, 576, 612, 620, 655], "ζ = 1/4*": [39, 39, 58, 117, 118, 162, 175, 208, 209, 246, 292, 300, 317, 324, 333, 491, 493, 496, 509, 515, 558, 560, 569, 571, 619, 621, 653], "ζ = 1/2": [59, 59, 83, 109, 109, 167, 176, 200, 200, 250, 296, 296, 324, 324, 326, 494, 498, 498, 514, 514, 561, 561, 562, 562, 619, 629, 648]}}, "density_of_states": {"bin_width_cm-1": 40, "percent_of_modes": [0, 6, 9, 8, 3, 6, 8, 10, 4, 0, 0, 3, 9, 12, 10, 10, 1]}, "mean_frequency_cm-1": 355, "mean_frequency_by_element_cm-1": {"Sr": 121, "Ru": 256, "Os": 183, "O": 440}, "debye_temperature_of_the_mean_frequency_K": 682, "widest_gap_cm-1": 108, "branch_groups": [{"branches": 7, "range_cm-1": [0, 176], "kinetic_energy_percent": {"Sr": 41, "Os": 29, "Ru": 15, "O": 15}}, {"branches": 2, "range_cm-1": [185, 224], "kinetic_energy_percent": {"O": 67, "Ru": 22}}, {"branches": 6, "range_cm-1": [241, 344], "kinetic_energy_percent": {"O": 74, "Ru": 16}}, {"branches": 12, "range_cm-1": [452, 655], "kinetic_energy_percent": {"O": 93}}], "zero_point_energy_meV_per_atom": 66.1, "vibrational_free_energy_meV_per_atom": {"50 K": 66, "100 K": 64, "200 K": 54, "298 K": 37, "600 K": -52, "1000 K": -225}, "vibrational_entropy_J_per_K_mol_atoms": {"50 K": 1.8, "100 K": 5.6, "200 K": 13.5, "298 K": 20.3, "600 K": 35.2, "1000 K": 47.4}, "isochoric_heat_capacity_J_per_K_mol_atoms": {"50 K": 3.5, "100 K": 8.0, "200 K": 15.0, "298 K": 19.0, "600 K": 23.1, "1000 K": 24.3}, "isochoric_specific_heat_at_298_K_J_per_g_K": 0.36, "mean_on_site_force_constant_N_per_m": {"Sr": 86, "Ru": 532, "Os": 608, "O": 207}, "rms_displacement_along_one_axis_at_298_K_Å": {"Sr": 0.09, "Ru": 0.07, "Os": 0.069, "O": 0.091}, "rms_displacement_along_one_axis_at_0_K_Å": {"Sr": 0.042, "Ru": 0.032, "Os": 0.028, "O": 0.056}, "rms_displacement_by_axis_at_298_K_Å": {"Sr": {"c": 0.079, "perpendicular to c": 0.095}, "Ru": {"c": 0.079, "perpendicular to c": 0.065}, "Os": {"c": 0.078, "perpendicular to c": 0.064}, "O": {"c": 0.098, "perpendicular to c": 0.087}}}, "ground_state": {"method": "r²SCAN", "program": "dft", "energy_above_hull_meV_per_atom": 0, "magnetic_order": "ferrimagnetic", "kind_of_order_is_decided_in_this_method": false}, "notes_on_the_results": {"notes": ["For the interpolation, each force constant, apart from the dipoles' part, which is summed by Ewald's method, is shared among its pair's periodic images, with weights that fall as the seventh power of their distance, and the shares are then adjusted to meet Born and Huang's conditions of rotational invariance and zero stress. That leaves the modes at the superlattice's own wavevectors as they were calculated.", "The optical frequencies at Γ are without the shift of the longitudinal modes, which takes none above the highest.", "The zone's boundary is listed only where a wave doubles the cell. The softest mode there has 34% of its kinetic energy on Os, 32% on Sr, 17% on O and 17% on Ru, and moves the atoms mostly perpendicular to c. Sr moves furthest.", "The dispersion's lines are in the reciprocal axes of the conventional cell, and run from Γ up to the wave that doubles the primitive cell. A point with * is interpolated, which is least sure for the lowest branches, and can make a real mode imaginary, or an imaginary one real. At ζ = 0 the longitudinal modes have their shift for that direction.", "The remaining notes are on the crystal's structure and ground state.", "Without a U, the gap in r²SCAN of a compound with moments on an open d shell can be several times too narrow."]}, "run_times": {"this_property": ["r²SCAN single point (9 atoms, 8×8×8 k-mesh, spin-polarised): 54 s on 4 vCPUs (Intel Xeon).", "r²SCAN single point, 46 runs (spin-polarised): from 24 s (9 atoms, 8×8×8 k-mesh) to 1.9 min (18 atoms, 256 k-points) on 16 vCPUs (Intel Xeon), summing to 57 min.", "PBEsol+U single point, 3 runs (9 atoms, spin-polarised): from 12 s (81 k-points) to 28 s (384 k-points) on 4 vCPUs (Intel Xeon), summing to 64 s.", "PBEsol+U relaxation (9 atoms, 150 k-points, spin-polarised, 6 steps): 34 s on 4 vCPUs (Intel Xeon).", "PBEsol+U single point with band energies (9 atoms, 7×7×7 k-mesh, bands at 136 k-points, spin-polarised): 15 s on 16 vCPUs (Intel Xeon).", "PBEsol+U single point with band energies, 2 runs (9 atoms, 7×7×7 k-mesh, spin-polarised): 27 s (bands at 39 k-points) and 40 s (bands at 54 k-points) on 4 vCPUs (Intel Xeon).", "PBEsol+U DFPT permittivity and Born charges with their ground state (9 atoms, 7×7×7 k-mesh, further k-points of its own for the field's response, spin-polarised): 47 s on 16 vCPUs (Intel Xeon).", "phonopy, phonon spectrum and thermal properties from given force constants (9 atoms): 3 s on 4 vCPUs (Intel Xeon).", "phonopy, phonon spectrum and thermal properties from given force constants (9 atoms): 31 s on 1 vCPU (Intel Xeon).", "phonopy, phonon density of states from given force constants (9 atoms): 12 s on 1 vCPU (Intel Xeon).", "phonopy, phonon dispersion from given force constants (9 atoms): 1 s on 1 vCPU (Intel Xeon).", "Together these used 16 vCPU-hours."]}}